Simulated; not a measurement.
{"property": "XPS core-level shifts at a defect", "host": "monoclinic HfO₂", "formula": "HfO2", "space_group": "P2_1/c", "defect": "In on a site of Hf next to S on a site of O", "symbol": "In_Hf–S_O(+1)", "charge": 1, "series": ["Core-level shifts of S in monoclinic HfO₂", "Core-level shifts of In in monoclinic HfO₂", "Core-level shifts of the host's atoms around a guest on a site of Hf next to S on a site of O in monoclinic HfO₂"], "method": "Every value is calculated by DFT, and not measured, in the plane-wave PAW program VASP 6.6.1. The cell has 144 sites, on a lattice from r²SCAN in our DFT code, with one mean-value k-point, a cutoff of 410 eV and the PAW files Hf_sv_GW, In_d, O and S_GW. The start is the lowest state of this charge in an earlier search of many sites, shapes and spins, in r²SCAN and HSE06. Its relaxation is in the meta-GGA r²SCAN, as a closed shell. That state's bonds, charges and core levels are used to choose at most three atoms, within 5.5 Å of the defect. On that structure, r²SCAN, the screened hybrid HSE06 and the GGA PBEsol give each one's binding energy as the difference of two total energies (ΔSCF), without and with a whole core hole. Its electron leaves the cell, the valence electrons relax, and the atoms and the other core electrons are held. The hole has no spin, and there is no spin–orbit coupling. Such an energy holds a constant of the PAW file, so only its shift is given, from a reference in the same supercell. Our own code aligns each cell with the perfect one by its far atoms' core levels, and takes out the potential of a charged defect's images, as Kumagai and Oba's point charges (Phys. Rev. B 89, 195205) in the crystal's calculated static permittivity. Bader charges are from critic2, with the smooth valence density summed in the whole density's basins, so they can differ from all-electron ones. The warm-ups start from neutral atoms' density, which in a charged cell draws a harmless warning from VASP's mixer (BRMIX).", "definitions": "A positive shift is to a higher binding energy. It's that between two peaks of one sample, with one Fermi level, in the limit of few defects. A defect that moves the Fermi level also moves all the peaks together, which isn't counted. A charged defect's own potential is counted, with no screening by free carriers or by a nearby defect of the other sign. The initial-state part is from the Kohn–Sham core level in the ground state, and the screening part is the rest, which is negative where the electrons screen the hole better than at the reference. The final state is the one that an SCF with a closed shell reached, and there are no satellites, widths or intensities. Few atoms lie beside a dilute defect, so a shift doesn't show that its peak could be seen. A small v is a vacancy.", "lab_check": "This method missed its lab check, whose mark was a mean miss of 25%. On 36 shifts of a host's atom with one or two known bonds changed, r²SCAN's mean miss was 0.63 eV, or 56% of the measured shifts' mean size (59% in HSE06 and 52% in PBEsol). Of the 34 that were measured at 0.3 eV or more, it gave 33 the right sign and 1 almost no shift, but it gave the smaller shift of Si–H in silicon the wrong sign. All are lines of O, C, Si, Ge or As, so no metal's line was checked, and none was measured at a lone defect in a bulk crystal. They are of the same bond at a surface, at an interface or in a film, where its strain, screening and charge differ. Our shift was too large in 13 of the 14 where our defect was charged (mostly O–H), and too small in 15 of the 22 where it was neutral. On 6 shifts between two forms of a guest, mostly in heavily doped or implanted samples, r²SCAN's mean miss was 2.55 eV (89%), with every sign right. Most of that miss is from two shifts in SiO₂ between forms of opposite charge, which it made about 2.5 times too large.", "known_error": "In our tests in r²SCAN, a cell about twice as large moved 35 shifts at 16 charged defects by a mean 0.02 eV (1.5% of their mean size) and at most 0.08, and 12 shifts at 6 neutral ones by a mean 0.04 eV (6%) and at most 0.15, at a deep defect in silicon. A cutoff of 600 eV with harder PAW files for the light elements moved 20 shifts by a mean 0.01 eV (0.7%). Like atoms' core levels in the perfect cells differ by up to 0.04 eV, and mostly by under 0.01, so a shift of under 0.1 eV means little. Searching 61 defects again, with three times the random moves, found a lower state at 7 of their 183 stable charges (4%).", "notes": ["In our tests on a few gas molecules, the frozen core of this PAW file for S made S 2p shifts about 6% larger than all-electron ΔSCF's in PySCF."], "lines": [{"line": "S 2p", "atom": "S1", "which": "the defect's own S", "neighbours_in_r²SCAN": "1 O at 1.71 Å, 1 In at 2.42 Å and 4 Hf at 2.51 to 3.32 Å", "Bader_charge_in_r²SCAN_e": -0.09, "against": "the line of S_O(0) in the same crystal", "shift_eV": {"r²SCAN": 2.89, "HSE06": 3.0, "PBEsol": 2.73}, "agreement_between_methods": "The three methods agree on the sign. They span 0.27 eV, or 9% of their mean size.", "parts_in_r²SCAN_eV": {"initial_state": 2.88, "screening": 0.01}, "alignment_and_images_included_in_r²SCAN_eV": 0.21, "reference_sites_in_r²SCAN": [{"neighbours": "5 Hf at 2.37 to 3.18 Å and 8 O at 2.68 to 3.00 Å", "Bader_charge_e": -1.11}]}, {"line": "In 3d", "atom": "In2", "which": "the defect's own In", "neighbours_in_r²SCAN": "6 O at 2.05 to 2.47 Å and 1 S at 2.42 Å", "Bader_charge_in_r²SCAN_e": 1.9, "against": "the line of In_Hf(-1) in the same crystal", "shift_eV": {"r²SCAN": 0.77, "HSE06": 0.82, "PBEsol": 0.73}, "agreement_between_methods": "The three methods agree on the sign. They span 0.09 eV, or 12% of their mean size.", "parts_in_r²SCAN_eV": {"initial_state": 0.98, "screening": -0.21}, "alignment_and_images_included_in_r²SCAN_eV": 0.46, "reference_sites_in_r²SCAN": [{"neighbours": "7 O at 2.10 to 2.39 Å", "Bader_charge_e": 2.01}]}, {"line": "O 1s", "atom": "O3", "which": "the O whose bonds the defect changes most, or one of several such, which is on or near a site of its own, 1.7 Å from the nearest part of the defect", "neighbours_in_r²SCAN": "1 S at 1.71 Å, 2 Hf at 2.13 to 2.19 Å and 1 In at 2.47 Å", "Bader_charge_in_r²SCAN_e": -1.17, "against": "the line of O on the same kind of site in the perfect crystal", "shift_eV": {"r²SCAN": 2.05, "HSE06": 2.11, "PBEsol": 1.89}, "shift_from_the_mean_line_of_all_its_sites_eV": {"r²SCAN": 1.81, "HSE06": 1.85, "PBEsol": 1.65}, "agreement_between_methods": "The three methods agree on the sign. They span 0.22 eV, or 11% of their mean size.", "parts_in_r²SCAN_eV": {"initial_state": 2.19, "screening": -0.14}, "alignment_and_images_included_in_r²SCAN_eV": 0.28, "reference_sites_in_r²SCAN": [{"share": 0.5, "neighbours": "4 Hf at 2.14 to 2.25 Å", "Bader_charge_e": -1.35, "shift_from_the_mean_eV": 0.24}, {"is_this_atom's": true, "share": 0.5, "neighbours": "3 Hf at 2.04 to 2.14 Å", "Bader_charge_e": -1.29, "shift_from_the_mean_eV": -0.24}]}], "structure_in_r²SCAN": {"shape": "One S lies between the sites, with 1 O at 1.71 Å, 1 In at 2.42 Å and 2 Hf at 2.51 to 2.62 Å. One In lies 0.30 Å from a 7-fold site of Hf, with 6 O at 2.05 to 2.47 Å and 1 S at 2.42 Å. A 3-fold site of O is empty, 1.28 Å from the S and 2.28 Å from the In. Those two atoms are 2.42 Å apart. The empty site of O is of kind 2 of 2, which has 3 Hf at 2.04 to 2.14 Å in the perfect crystal.", "largest_force_eV_per_Å": 0.03, "triplet_above_the_closed_shell_at_this_structure_and_k_point_eV": 2.52, "nearest_and_most_shifted_atoms": {"columns": "atom, x, y and z (Å from the defect's middle), Bader charge (e), and initial-state shift (eV; Hf 4f, In 3d, O 1s and S 2p) from its own site in the perfect crystal, or for one of the defect's own atoms from its reference", "rows": ["S1 0.289 -0.798 0.610 -0.09 +2.88", "In2 -0.784 1.290 0.006 +1.90 +0.98", "O3 0.263 0.224 1.975 -1.17 +2.19", "O4 -1.422 2.614 -1.421 -1.32 +0.30", "O5 1.130 2.096 0.395 -1.28 +0.24", "O6 -1.809 2.639 1.306 -1.33 +0.26", "Hf7 -0.315 -1.191 -2.626 +2.61 +0.37", "O8 -1.745 -0.032 -1.599 -1.35 +0.22", "Hf9 2.475 -1.645 -0.299 +2.56 +0.28", "O10 -2.324 -0.095 1.163 -1.34 -0.05", "O11 1.459 -2.110 -2.105 -1.31 +0.41", "O12 1.185 -3.231 0.289 -1.28 +0.11", "Hf13 -1.193 -1.223 2.727 +2.62 +0.31", "O14 0.895 0.367 -3.145 -1.31 +0.28", "O15 2.962 -0.101 1.082 -1.34 +0.30", "O16 0.583 -2.274 2.992 -1.29 +0.20", "O17 3.431 -2.631 1.297 -1.34 +0.40", "O18 3.876 -2.738 -1.350 -1.34 +0.43", "O19 -0.909 -2.616 -3.945 -1.33 +0.47", "Hf20 2.645 -3.698 -2.936 +2.66 +0.40", "O21 -2.192 -2.681 3.918 -1.34 +0.33"]}, "references": {"In_Hf(-1)": "One In lies on a 7-fold site of Hf, with 7 O at 2.10 to 2.39 Å.", "S_O(0)": "One S lies 0.70 Å from a 3-fold site of O, with 4 Hf at 2.37 to 3.05 Å and 8 O at 2.68 to 3.00 Å. The site of O that holds S is of kind 2 of 2, which has 3 Hf at 2.04 to 2.14 Å in the perfect crystal."}, "primitive_cell_Å": ["5.1136 0.0000 -0.0068", "0.0000 5.1816 0.0000", "-0.8647 0.0000 5.2237"], "supercell_matrix": [[-1, 2, -1], [1, 2, 1], [2, -1, -1]], "nearest_image_Å": 12.4}, "run_times": ["r²SCAN relaxation in VASP, with core levels and a triplet's single point, 3 runs (144 atoms): 564 to 1,742 s each on 16 vCPUs (AMD EPYC, Intel Xeon).", "r²SCAN relaxation of the perfect cell in VASP, with core levels and Bader charges (144 atoms): 341 s on 16 vCPUs (AMD EPYC).", "r²SCAN single point in VASP, and its Bader charges in critic2, 4 runs (144 atoms): 274 to 371 s each on 16 vCPUs (AMD EPYC).", "r²SCAN single points without a core hole and with each, in VASP, from a semilocal warm-up, 4 runs (144 atoms): 305 to 1,075 s each on 16 vCPUs (AMD EPYC, Intel Xeon).", "HSE06 single point without a core hole, in VASP, from a semilocal warm-up, 4 runs (144 atoms): 1,096 to 1,598 s each on 16 vCPUs (AMD EPYC, Intel Xeon).", "HSE06 single point with a core hole, in VASP, from a semilocal warm-up, 7 runs (144 atoms): 1,254 to 2,229 s each on 16 vCPUs (AMD EPYC, Intel Xeon).", "PBEsol single points without a core hole and with each, in VASP, from a semilocal warm-up, 4 runs (144 atoms): 185 to 1,111 s each on 16 vCPUs (AMD EPYC, Intel Xeon).", "PBEsol single point without a core hole, in VASP, from a semilocal warm-up (144 atoms): 222 s on 16 vCPUs (AMD EPYC)."]}